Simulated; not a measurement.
{"formula": "SrCaMnTiO6", "space_group": "P2_1", "property": "electric field gradients and quadrupole couplings", "method": {"name": "r²SCAN+U (U = 1.7 eV on Mn and 1.4 eV on Ti)", "program": "dft", "known_error": "In our tests on 74 crystals, none a known magnet or with a U, 83 quadrupole couplings lay typically 10% from the measured ones, but small ones can be far off, and in four salts with nearly degenerate d orbitals Fe's Mössbauer splittings were mostly 1.6 to 3 times too large."}, "notes": ["The gradients are for atoms at rest. Vzz is the tensor's principal value of largest size. A coupling is the size of eQVzz/h, for the isotope's tabulated quadrupole moment Q (Stone, IAEA, INDC(NDS)-0833, 2021). A site's number counts its element's sites in the structure's order.", "The remaining notes are on the crystal's structure and ground state.", "In our tests on oxides, the gap in r²SCAN with a U missed measured ones by 0.5 eV on average, and was about as often too wide as too narrow.", "r²SCAN+U can choose the wrong magnetic order, or give one to a crystal that really has none."], "values": {"sites": {"Sr": {"Vzz_1e21_V_per_m2": -3.35, "asymmetry": 0.59, "isotope": "87Sr", "quadrupole_coupling_size_MHz": 24.7, "highest_NQR_line_MHz": 4.0}, "Ca": {"Vzz_1e21_V_per_m2": -1.47, "asymmetry": 0.6, "isotope": "43Ca", "quadrupole_coupling_size_MHz": 1.45, "highest_NQR_line_MHz": 0.299}, "Mn": {"Vzz_1e21_V_per_m2": 0.103, "asymmetry": 0.38, "isotope": "55Mn", "quadrupole_coupling_size_MHz": 0.819, "highest_NQR_line_MHz": 0.239}, "Ti": {"Vzz_1e21_V_per_m2": 0.199, "asymmetry": 0.46, "isotope": "49Ti", "quadrupole_coupling_size_MHz": 1.19, "highest_NQR_line_MHz": 0.249}, "O1": {"Vzz_1e21_V_per_m2": 7.46, "asymmetry": 0.17, "isotope": "17O", "quadrupole_coupling_size_MHz": 4.62, "highest_NQR_line_MHz": 1.38}, "O2": {"Vzz_1e21_V_per_m2": 7.23, "asymmetry": 0.17, "isotope": "17O", "quadrupole_coupling_size_MHz": 4.47, "highest_NQR_line_MHz": 1.33}, "O3": {"Vzz_1e21_V_per_m2": 7.15, "asymmetry": 0.08, "isotope": "17O", "quadrupole_coupling_size_MHz": 4.43, "highest_NQR_line_MHz": 1.33}, "O4": {"Vzz_1e21_V_per_m2": 7.29, "asymmetry": 0.09, "isotope": "17O", "quadrupole_coupling_size_MHz": 4.51, "highest_NQR_line_MHz": 1.35}, "O5": {"Vzz_1e21_V_per_m2": 7.04, "asymmetry": 0.06, "isotope": "17O", "quadrupole_coupling_size_MHz": 4.36, "highest_NQR_line_MHz": 1.31}, "O6": {"Vzz_1e21_V_per_m2": 6.82, "asymmetry": 0.07, "isotope": "17O", "quadrupole_coupling_size_MHz": 4.22, "highest_NQR_line_MHz": 1.26}}}, "structure": {"cell": {"a": 5.402, "b": 5.393, "c": 7.624, "beta": 90.04}, "sites": [["Sr", "2a", 0.2471, 0, 0.0005], ["Ca", "2a", 0.2523, 0.9666, 0.4998], ["Mn", "2a", 0.2484, 0.4877, 0.2539], ["Ti", "2a", 0.2484, 0.4871, 0.745], ["O", "2a", 0.0177, 0.7631, 0.7679], ["O", "2a", 0.0239, 0.7562, 0.2323], ["O", "2a", 0.1925, 0.4976, 0.4963], ["O", "2a", 0.2898, 0.4872, 0.0034], ["O", "2a", 0.474, 0.2203, 0.2827], ["O", "2a", 0.4827, 0.2139, 0.7172]], "relaxed_in": "r²SCAN+U (U = 1.7 eV on Mn and 1.4 eV on Ti)", "starting_structure": "a calculated one from the Materials Project"}, "ground_state": {"method": "r²SCAN+U", "program": "dft", "energy_above_hull_meV_per_atom": 12, "magnetic_order": "antiferromagnetic"}, "notes_on_the_results": {"notes": ["By Löwdin's projections, Mn's d orbitals hold 4.97 electrons, and dxy + dx²−y² − (dxz + dyz)/2 − dz² is 0.00, with z along the axis of Vzz. These counts move charge from anions to cations, so they compare only between sites with like neighbours, and to about 0.03 electron. A positive imbalance makes Vzz more positive, but uneven p orbitals, which aren't counted, often outweigh it.", "The gradients are those of the magnetic state, whose order, uneven filling of the orbitals or slight distortion can give a site a gradient or an asymmetry that the structure's symmetry forbids. Where it makes a site's atoms differ, the largest is given. Vzz runs from +0.097 to +0.103 at Mn. An NQR line leaves out the hyperfine field of that order, which would split it."]}, "run_times": {"this_property": ["r²SCAN+U single point with electric field gradients (40 atoms, 96 k-points, spin-polarised): 1.9 min on 16 vCPUs (AMD EPYC).", "r²SCAN+U single point (40 atoms, 96 k-points, spin-polarised): 2.4 min on 16 vCPUs (AMD EPYC).", "Together these used 68 vCPU-minutes."]}}